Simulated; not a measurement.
{"formula": "MgZnSeS", "space_group": "R3m", "property": "point defect", "of": {"defect": "F on Se's site"}, "method": {"name": "r²SCAN supercell at one k-point, searched from several starting structures in PBEsol, corrected for its size, and set against HSE06's band edges", "program": "VASP 6.6.1, with our DFT code for the band edges and the permittivity, and pydefect 0.10.1 for the correction"}, "notes": ["Charges from +1 to −1 were calculated, in a supercell of 48 atoms whose images lie 10.6 Å apart. There, at one mean-value k-point, away from Γ, VASP relaxed 13 defect structures with PBEsol, and then, with r²SCAN, the best at each charge that the defect held. A relaxation stops, often at its first step in the second functional, once it is predicted to gain under 4 meV more in the first or 8 meV in the second, and that gain is counted. One that runs out of steps may have up to 50 meV left. The size correction (after Kumagai and Oba) uses a static permittivity of 7.6 to 7.9 by axis.", "F₂ is taken as no richer than at 1000 K and 1 bar, and all else is at 0 K.", "The remaining notes are on the crystal's structure and ground state.", "The gap in r²SCAN is typically 20 to 30% too narrow, by our tests."], "caution": "Some of these results are doubtful; see the notes after them.", "values": {"host_band_gap_eV": 3.02, "stable_charges": [1, -1], "transition_levels": [{"charges": "+1/-1", "above_valence_band_eV": 2.32, "below_conduction_band_eV": 0.7}], "formation_energy_with_fermi_level_at_valence_band_top_eV": {"+1": 0.28, "-1": 4.92}, "formation_energy_with_fermi_level_in_mid_gap_eV": 1.8, "growth_for_these_energies": {"favours_the_defect": "most", "chemical_potentials_from_elements_at_0_K_eV": {"F": -5.06, "Se": -1.7}, "in_equilibrium_with": ["the phases into which the crystal would decompose, in its place", "elemental Zn", "solid MgS from the Materials Project", "solid ZnSe from the Materials Project", "solid MgF₂ from the Materials Project", "solid ZnS from the Materials Project"]}}, "structure": {"cell": {"a": 4.011, "c": 19.619}, "sites": [["Mg", "3a", 0, 0, 0], ["Zn", "3a", 0, 0, 0.4923], ["Se", "3a", 0, 0, 0.8683], ["S", "3a", 0, 0, 0.3731]], "relaxed_in": "r²SCAN", "starting_structure": "a calculated one from the Alexandria database"}, "ground_state": {"method": "r²SCAN", "program": "our DFT code", "energy_above_hull_meV_per_atom": 26, "magnetic_order": "none"}, "notes_on_the_results": {"notes": ["Aligned by the mean electrostatic potential, HSE06's valence-band top lies 0.36 eV below r²SCAN's, and its conduction-band bottom 0.13 eV above r²SCAN's, whose gap is 2.53 eV with the supercell's settings. Unless it is said below, a deep level stays put while those edges move, so its depth changes by that edge's shift.", "The level (+1/−1) takes more than one electron at once (negative U), and there the charge 0 lies 0.18 eV higher with its electron self-trapped (and its self-interaction taken out).", "At a charge of +1, it has 1 Mg at 1.91 Å and 1 Zn at 2.08 Å, where Se had 3 Zn at 2.46 Å and 1 Mg at 2.58 Å (of which 2 Zn are now 3.47 to 3.56 Å away), and lies 0.8 Å off the site. At a charge of −1, it has 1 Mg at 1.87 Å and 1 Zn at 2.02 Å, where Se had 3 Zn at 2.46 Å and 1 Mg at 2.58 Å (of which 2 Zn are now 3.12 to 3.15 Å away), and lies 1.4 Å off the site, and 2 Zn atoms have moved 0.8 Å towards the defect's site.", "These energies put the crystal 26 meV per atom above its competing phases of other formulas, which is within the functional's error, so it is taken as level with them, which narrows the chemical potentials' range or fixes them.", "The following capture's numbers are only for information, and aren't settled, since one of its two states is never stable. At a charge of 0 the defect can capture a hole from the valence-band top, which frees 2.50 eV. The atoms then move, by 7.0 amu^½ Å in mass-weighted distance, and give 1.05 eV to phonons, so the emission peaks at 1.45 eV. Of that relaxation, 0.16 eV is the correction for the cell's size, mostly for the ions' polarisation beyond it. The motion and its forces are only those within the cell. By the forces that set off that motion, the phonons' mean energy is 22 meV, and so the Huang–Rhys factor is 48. That makes the band 0.36 eV wide at half its height in the cold, and 0.57 eV at 300 K. The two states' parabolas cross 0.50 eV up, which is the classical barrier to capture without light. Any error in HSE06's gap passes into these energies. This capture is at the level (+1/0), 2.50 eV above the valence-band top and 0.52 eV below the conduction-band bottom. That isn't among the levels above, since the state at a charge of 0 misses being stable by 0.18 eV where it comes nearest. In that state the electron traps itself. 41% of its orbital is on one Zn, with 19% in all on two Se and 8% on one S nearby. The Zn's bond to S, of 2.27 Å, lengthens by 0.14 Å, and its 2 bonds to Se, of 2.38 Å, lengthen by between 0.15 and 0.20 Å. The Zn moves 0.75 Å relative to those neighbours.", "With the Fermi level at the valence-band top, the formation energy is 2.79 eV at a charge of 0. By these runs that charge is never stable.", "Only the nearest neighbours are listed, so longer bonds may be left out. HSE06 often makes so wide a gap too narrow, by a few tenths of an eV or, in the widest, by over 2 eV, so levels may lie further from one edge or both than is given, and one just inside the true gap may be missed. The edges' error also passes into the formation energies of charged states, and of those with a shallow or localised carrier."], "on_the_method": {"known_error": "Twenty donors' levels were 0.15 eV from measured ones on average, but the seven deeper than 0.1 eV were 0.4 off and the worst 1.4; formation energies were 0.5 eV off for Schottky and Frenkel pairs, nearly all in halides, and a like calculation of neutral oxygen vacancies was 0.8 eV off."}}, "run_times": {"this_property": ["Our DFT code, r²SCAN single point (4 atoms, 108 k-points): 4 s on 4 vCPUs (AMD EPYC).", "Our DFT code, HSE06 single point (4 atoms, 108 k-points): 11 s on 16 vCPUs (AMD EPYC).", "Our DFT code, r²SCAN single point with band energies (4 atoms, 196 k-points, bands at 4 k-points): 5 s on 4 vCPUs (AMD EPYC).", "Our DFT code, r²SCAN DFPT Γ-point phonons, permittivity and Born charges with their ground state (4 atoms, 196 k-points, further k-points of its own for the field's response): 27 s on 4 vCPUs (AMD EPYC).", "pydefect, finite-size charge corrections, 18 runs: 1 to 4 s each on 4 vCPUs (AMD EPYC), summing to 42 s.", "Its runs, timed or not, include those on the perfect crystal, and any on an element, but not those behind its hull of competing phases."]}}